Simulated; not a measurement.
{"material": "CoAl(110) on TiSi(210) (FeB structure)", "family": "metal films on silicides and a germanide", "design": {"metal": "CoAl(110)", "substrate": "TiSi(210)"}, "interface": "CoAl(110) on TiSi(210) (FeB structure)", "metal_structure": "caesium chloride", "model": "A clean film on a clean face, at 0 K. It is strained to a common cell with at least six of its atoms to a layer, and never to a smaller one or a multiple of that, even where the two lattices match, so it usually meets the face at many different sites. The work of adhesion is the work to part them, or twice the metal's surface energy if that is less. The contact angle follows from it by the Young–Dupré equation.", "method": "r²SCAN+rVV10 with PAW at 450 eV, in the DFT code. The learned potential PET-MAD searched for the face's reconstruction and the film's placing, and DFT relaxed the lowest that it found, with the ceramic's lower half held and the film's outer layers rigid. There is no dipole correction. Each material's crystal and surface energy, and an insulator's band edges, were calculated once beforehand, and aren't among this design's timed runs.", "check_against_measurements": {"summary": "No measurement of wetting was found for these crystals, so the values are unchecked. On insulating oxides and halides, the same method's changes were 0.73 J/m² off, against 0.84 for predicting none.", "properties": {}}, "warnings": ["The film is perfectly ordered, and none of its elements is let gather at a face. Its contact angle is only formal."], "work_of_adhesion_J_per_m2": 3.19, "work_to_part_J_per_m2": 3.19, "work_to_part_before_sides_relax_J_per_m2": 3.96, "work_to_part_by_PET_MAD_J_per_m2": 2.88, "given_back_as_sides_relax_J_per_m2": {"film": 0.59, "ceramic": 0.18}, "contact_angle_degrees": 79, "metal_surface_energy_J_per_m2": 2.67, "ceramic_surface_energy_mean_of_both_faces_J_per_m2": 1.82, "first_layer_above_highest_ceramic_atom_angstrom": 1.81, "first_layer_to_nearest_ceramic_atom": {"Al–Si": {"least_angstrom": 2.4, "mean_angstrom": 2.76, "film_atoms": 9, "film_atoms_near_the_least": 4, "near_means_within_angstrom": 0.35}, "Al–Ti": {"least_angstrom": 2.53, "mean_angstrom": 2.83, "film_atoms": 9, "film_atoms_near_the_least": 8, "near_means_within_angstrom": 0.35}, "Co–Si": {"least_angstrom": 2.2, "mean_angstrom": 2.37, "film_atoms": 9, "film_atoms_near_the_least": 8, "near_means_within_angstrom": 0.35}, "Co–Ti": {"least_angstrom": 2.38, "mean_angstrom": 2.77, "film_atoms": 9, "film_atoms_near_the_least": 3, "near_means_within_angstrom": 0.35}}, "in_the_top_angstrom_of_a_cell_of_the_bare_face": "4 Si and 4 Ti", "area_angstrom2": 97.0, "film_principal_strains": [0.0208, -0.0598], "angle_as_laid_between_film_shortest_in_plane_bond_and_face_shortest_repeat_degrees": 0.0, "k_mesh": [5, 2, 1], "crystals": ["TiSi is indexed in Pnma, with a = 6.490 Å, b = 3.627 Å, c = 4.982 Å, as DFT relaxed it. It started from the Materials Project's entry mp-7092, which PET-MAD relaxed first.", "CoAl is indexed in Pm-3m, with a = 2.818 Å, as DFT relaxed it. It started from the Materials Project's entry mp-284, which PET-MAD relaxed first."], "structure_relaxed_by_PET_MAD": {"cell_angstrom": [[0.0, 4.982, 0.0], [-19.469, 0.0, 0.0], [0.0, 0.0, 27.184]], "elements": ["Si", "Si", "Si", "Si", "Ti", "Ti", "Ti", "Ti", "Ti", "Ti", "Ti", "Ti", "Si", "Si", "Si", "Si", "Si", "Si", "Si", "Si", "Ti", "Ti", "Ti", "Ti", "Ti", "Ti", "Ti", "Ti", "Si", "Si", "Si", "Si", "Si", "Si", "Si", "Si", "Ti", "Ti", "Ti", "Ti", "Ti", "Ti", "Ti", "Ti", "Si", "Si", "Si", "Si", "Si", "Si", "Si", "Si", "Ti", "Ti", "Ti", "Ti", "Ti", "Ti", "Ti", "Ti", "Si", "Si", "Si", "Si", "Al", "Al", "Al", "Al", "Al", "Al", "Al", "Al", "Al", "Co", "Co", "Co", "Co", "Co", "Co", "Co", "Co", "Co", "Al", "Al", "Al", "Al", "Al", "Al", "Al", "Al", "Al", "Co", "Co", "Co", "Co", "Co", "Co", "Co", "Co", "Co", "Al", "Al", "Al", "Al", "Al", "Al", "Al", "Al", "Al", "Co", "Co", "Co", "Co", "Co", "Co", "Co", "Co", "Co", "Al", "Al", "Al", "Al", "Al", "Al", "Al", "Al", "Al", "Co", "Co", "Co", "Co", "Co", "Co", "Co", "Co", "Co"], "positions_angstrom": [[-8.055, 0.749, 5.5], [-17.789, 0.749, 5.5], [-3.188, 1.74, 5.5], [-12.922, 1.74, 5.5], [-5.55, 0.601, 5.908], [-15.284, 0.601, 5.908], [-0.683, 1.888, 5.908], [-10.418, 1.888, 5.908], [-7.527, 3.137, 6.324], [-17.261, 3.137, 6.324], [-2.659, 4.334, 6.324], [-12.394, 4.334, 6.324], [-0.09, 4.316, 6.177], [-9.824, 4.316, 6.177], [-4.957, 3.154, 6.176], [-14.692, 3.154, 6.176], [-1.02, 0.675, 8.049], [-10.755, 0.675, 8.049], [-5.888, 1.815, 8.049], [-15.622, 1.815, 8.049], [-3.328, 1.853, 8.169], [-13.062, 1.853, 8.169], [-8.194, 0.637, 8.169], [-17.929, 0.637, 8.169], [-0.454, 3.131, 8.676], [-10.189, 3.131, 8.676], [-5.322, 4.342, 8.676], [-15.056, 4.342, 8.676], [-2.758, 4.26, 8.822], [-12.492, 4.26, 8.822], [-7.625, 3.213, 8.822], [-17.359, 3.213, 8.822], [-8.542, 1.724, 10.428], [-18.277, 1.766, 10.473], [-3.69, 0.787, 10.445], [-13.387, 0.721, 10.482], [-6.012, 1.89, 10.662], [-15.701, 1.858, 10.612], [-1.14, 0.668, 10.685], [-10.835, 0.562, 10.579], [-3.107, 3.198, 11.173], [-12.807, 3.103, 11.169], [-7.964, 4.326, 11.129], [-17.683, 4.349, 11.133], [-5.419, 4.368, 11.256], [-15.122, 4.281, 11.207], [-0.537, 3.195, 11.262], [-10.27, 3.113, 11.193], [-1.455, 1.935, 13.185], [-11.162, 1.656, 12.887], [-6.37, 0.712, 13.182], [-15.994, 0.703, 12.98], [-8.659, 1.765, 12.939], [-18.33, 1.869, 13.047], [-3.79, 0.889, 12.962], [-13.45, 0.461, 13.098], [-5.876, 3.137, 13.438], [-15.37, 3.124, 13.362], [-0.823, 4.478, 13.399], [-10.668, 4.21, 13.406], [-3.364, 3.546, 13.733], [-12.88, 2.93, 13.823], [-8.232, 4.23, 13.669], [-17.723, 4.293, 13.686], [-9.393, 2.537, 15.565], [-26.587, 4.091, 15.795], [-11.563, 0.895, 15.546], [-15.908, 2.476, 15.812], [-13.796, 4.248, 15.722], [-18.067, 0.815, 15.72], [-22.297, 2.293, 15.77], [-20.177, 4.093, 15.887], [-24.492, 0.741, 15.588], [-11.59, 3.42, 15.689], [-9.339, 5.018, 15.566], [-13.747, 1.747, 15.611], [-18.047, 3.272, 15.606], [-15.925, 5.035, 15.242], [-20.166, 1.626, 15.417], [-24.393, 3.222, 15.642], [-22.322, 4.844, 15.566], [-26.65, 1.628, 15.474], [-10.441, 4.178, 17.649], [-8.274, 0.836, 17.628], [-12.619, 2.485, 17.669], [-16.928, 4.145, 17.636], [-14.794, 0.813, 17.656], [-19.11, 2.44, 17.67], [-23.41, 4.11, 17.67], [-21.248, 0.781, 17.661], [-25.584, 2.436, 17.637], [-10.448, 1.673, 17.642], [-8.29, 3.309, 17.688], [-12.623, 4.998, 17.678], [-16.957, 1.642, 17.716], [-14.779, 3.302, 17.736], [-19.078, 4.948, 17.743], [-23.421, 1.595, 17.71], [-21.267, 3.26, 17.739], [-25.565, 4.955, 17.698], [-9.364, 2.464, 19.692], [-26.67, 4.125, 19.692], [-11.528, 0.804, 19.692], [-15.854, 2.464, 19.692], [-13.691, 4.125, 19.692], [-18.017, 0.804, 19.692], [-22.343, 2.464, 19.692], [-20.18, 4.125, 19.692], [-24.507, 0.804, 19.692], [-11.528, 3.295, 19.692], [-9.364, 4.955, 19.692], [-13.691, 1.634, 19.692], [-18.017, 3.295, 19.692], [-15.854, 4.955, 19.692], [-20.18, 1.634, 19.692], [-24.507, 3.295, 19.692], [-22.343, 4.955, 19.692], [-26.67, 1.634, 19.692], [-10.446, 4.125, 21.684], [-8.283, 0.804, 21.684], [-12.609, 2.464, 21.684], [-16.935, 4.125, 21.684], [-14.772, 0.804, 21.684], [-19.099, 2.464, 21.684], [-23.425, 4.125, 21.684], [-21.262, 0.804, 21.684], [-25.588, 2.464, 21.684], [-10.446, 1.634, 21.684], [-8.283, 3.295, 21.684], [-12.609, 4.955, 21.684], [-16.935, 1.634, 21.684], [-14.772, 3.295, 21.684], [-19.099, 4.955, 21.684], [-23.425, 1.634, 21.684], [-21.262, 3.295, 21.684], [-25.588, 4.955, 21.684]]}, "structure_relaxed_by_DFT": {"cell_angstrom": [[0.0, 4.982, 0.0], [-19.469, 0.0, 0.0], [0.0, 0.0, 27.184]], "elements": ["Si", "Si", "Si", "Si", "Ti", "Ti", "Ti", "Ti", "Ti", "Ti", "Ti", "Ti", "Si", "Si", "Si", "Si", "Si", "Si", "Si", "Si", "Ti", "Ti", "Ti", "Ti", "Ti", "Ti", "Ti", "Ti", "Si", "Si", "Si", "Si", "Si", "Si", "Si", "Si", "Ti", "Ti", "Ti", "Ti", "Ti", "Ti", "Ti", "Ti", "Si", "Si", "Si", "Si", "Si", "Si", "Si", "Si", "Ti", "Ti", "Ti", "Ti", "Ti", "Ti", "Ti", "Ti", "Si", "Si", "Si", "Si", "Al", "Al", "Al", "Al", "Al", "Al", "Al", "Al", "Al", "Co", "Co", "Co", "Co", "Co", "Co", "Co", "Co", "Co", "Al", "Al", "Al", "Al", "Al", "Al", "Al", "Al", "Al", "Co", "Co", "Co", "Co", "Co", "Co", "Co", "Co", "Co", "Al", "Al", "Al", "Al", "Al", "Al", "Al", "Al", "Al", "Co", "Co", "Co", "Co", "Co", "Co", "Co", "Co", "Co", "Al", "Al", "Al", "Al", "Al", "Al", "Al", "Al", "Al", "Co", "Co", "Co", "Co", "Co", "Co", "Co", "Co", "Co"], "positions_angstrom": [[-8.055, 0.749, 5.5], [-17.789, 0.749, 5.5], [-3.188, 1.74, 5.5], [-12.922, 1.74, 5.5], [-5.55, 0.601, 5.908], [-15.284, 0.601, 5.908], [-0.683, 1.888, 5.908], [-10.418, 1.888, 5.908], [-7.527, 3.137, 6.324], [-17.261, 3.137, 6.324], [-2.659, 4.334, 6.324], [-12.394, 4.334, 6.324], [-0.09, 4.316, 6.177], [-9.824, 4.316, 6.177], [-4.957, 3.154, 6.176], [-14.692, 3.154, 6.176], [-1.02, 0.675, 8.049], [-10.755, 0.675, 8.049], [-5.888, 1.815, 8.049], [-15.622, 1.815, 8.049], [-3.328, 1.853, 8.169], [-13.062, 1.853, 8.169], [-8.194, 0.637, 8.169], [-17.929, 0.637, 8.169], [-0.454, 3.131, 8.676], [-10.189, 3.131, 8.676], [-5.322, 4.342, 8.676], [-15.056, 4.342, 8.676], [-2.758, 4.26, 8.822], [-12.492, 4.26, 8.822], [-7.625, 3.213, 8.822], [-17.359, 3.213, 8.822], [-8.564, 1.73, 10.422], [-18.306, 1.774, 10.469], [-3.716, 0.79, 10.437], [-13.407, 0.708, 10.48], [-6.031, 1.9, 10.659], [-15.724, 1.851, 10.614], [-1.166, 0.684, 10.699], [-10.856, 0.563, 10.585], [-3.156, 3.206, 11.166], [-12.839, 3.085, 11.146], [-8.013, 4.333, 11.115], [-17.709, 4.352, 11.116], [-5.449, 4.37, 11.249], [-15.142, 4.262, 11.194], [-0.568, 3.218, 11.248], [-10.297, 3.108, 11.186], [-1.521, 1.968, 13.148], [-11.224, 1.654, 12.867], [-6.419, 0.698, 13.126], [-16.061, 0.685, 12.903], [-8.718, 1.746, 12.94], [-18.387, 1.877, 13.036], [-3.841, 0.897, 12.94], [-13.524, 0.468, 13.094], [-5.904, 3.12, 13.425], [-15.446, 3.094, 13.335], [-0.855, 4.52, 13.361], [-10.725, 4.204, 13.391], [-3.382, 3.578, 13.73], [-12.95, 2.946, 13.789], [-8.279, 4.193, 13.653], [-17.768, 4.295, 13.665], [-9.441, 2.549, 15.536], [-26.623, 4.083, 15.766], [-11.604, 0.895, 15.518], [-15.921, 2.533, 15.809], [-13.863, 4.264, 15.695], [-18.098, 0.814, 15.693], [-22.322, 2.273, 15.736], [-20.204, 4.083, 15.854], [-24.526, 0.731, 15.529], [-11.643, 3.429, 15.643], [-9.365, 5.039, 15.533], [-13.776, 1.766, 15.594], [-18.075, 3.268, 15.587], [-15.964, 5.128, 15.153], [-20.194, 1.611, 15.397], [-24.424, 3.21, 15.603], [-22.351, 4.837, 15.587], [-26.696, 1.627, 15.468], [-10.471, 4.172, 17.618], [-8.302, 0.823, 17.607], [-12.642, 2.486, 17.65], [-16.944, 4.149, 17.621], [-14.817, 0.819, 17.641], [-19.129, 2.438, 17.656], [-23.435, 4.087, 17.654], [-21.269, 0.767, 17.654], [-25.608, 2.421, 17.615], [-10.475, 1.666, 17.611], [-8.314, 3.297, 17.655], [-12.653, 4.998, 17.652], [-16.978, 1.638, 17.678], [-14.795, 3.299, 17.73], [-19.099, 4.943, 17.708], [-23.444, 1.57, 17.673], [-21.288, 3.243, 17.7], [-25.585, 4.942, 17.659], [-9.383, 2.454, 19.674], [-26.688, 4.114, 19.674], [-11.546, 0.793, 19.674], [-15.872, 2.454, 19.674], [-13.709, 4.114, 19.674], [-18.035, 0.793, 19.674], [-22.362, 2.454, 19.674], [-20.198, 4.114, 19.674], [-24.525, 0.793, 19.674], [-11.546, 3.284, 19.674], [-9.383, 4.944, 19.674], [-13.709, 1.623, 19.674], [-18.035, 3.284, 19.674], [-15.872, 4.944, 19.674], [-20.198, 1.623, 19.674], [-24.525, 3.284, 19.674], [-22.362, 4.944, 19.674], [-26.688, 1.623, 19.674], [-10.464, 4.114, 21.667], [-8.301, 0.793, 21.667], [-12.627, 2.454, 21.667], [-16.954, 4.114, 21.667], [-14.791, 0.793, 21.667], [-19.117, 2.454, 21.667], [-23.443, 4.114, 21.667], [-21.28, 0.793, 21.667], [-25.606, 2.454, 21.667], [-10.464, 1.623, 21.667], [-8.301, 3.284, 21.667], [-12.627, 4.944, 21.667], [-16.954, 1.623, 21.667], [-14.79, 3.284, 21.667], [-19.117, 4.944, 21.667], [-23.443, 1.623, 21.667], [-21.28, 3.284, 21.667], [-25.606, 4.944, 21.667]]}, "run_times": ["search of a film's placings with PET-MAD (136 atoms): 74 s on 16 vCPUs (AMD EPYC).", "r²SCAN+rVV10 relaxation of a slab, 5 runs (64 to 136 atoms): 87 to 564 s each on 16 vCPUs (AMD EPYC, Intel Xeon)."]}